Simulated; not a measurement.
{"formula": "TmCuGe", "space_group": "P6_3/mmc", "property": "electric field gradients and quadrupole couplings", "method": {"name": "r²SCAN", "program": "our DFT code", "known_error": "In our tests on 74 crystals, 83 quadrupole couplings of various elements lay typically 10% from the measured ones, and within 25% four times in five, though small ones can be far off."}, "notes": ["The gradients are for atoms at rest. Vzz is the tensor's principal value of largest size. A coupling is the size of eQVzz/h, for the isotope's tabulated quadrupole moment Q (Stone, IAEA, INDC(NDS)-0833, 2021).", "In our tests on five metals of lanthanides with 4f in the core, each relaxed in both codes, our DFT code's and VASP's gradients at atoms other than the lanthanide and Pt differed by up to a quarter, and small ones and their asymmetries by more.", "Any hyperfine field from the 4f moments of Tm is left out.", "The remaining notes are on the crystal's structure and ground state.", "A real form can lie above another if it is made at high pressure or temperature. DFT can also misrank two forms, as r²SCAN puts rutile above anatase, and hcp Co above bcc.", "Tm is calculated as trivalent, with its 4f electrons held in the core, so their moment and levels are left out. Its PAW file is pslibrary's, regenerated with an added f projector that was set by agreement with VASP."], "caution": "Some of these results are doubtful; see the notes after them.", "values": {"sites": {"Tm": {"Vzz_1e21_V_per_m2": null}, "Cu": {"Vzz_1e21_V_per_m2": 6.53, "asymmetry": 0.0, "Vzz_axis": "along c", "isotope": "63Cu", "quadrupole_coupling_size_MHz": 34.7, "highest_NQR_line_MHz": 17.4}, "Ge": {"Vzz_1e21_V_per_m2": 0.92, "asymmetry": 0.0, "isotope": "73Ge", "quadrupole_coupling_size_MHz": 4.34, "highest_NQR_line_MHz": 0.723}}}, "structure": {"cell": {"a": 4.153, "c": 7.331}, "sites": [["Tm", "2a", 0, 0, 0], ["Cu", "2c", "1/3", "2/3", 0.25], ["Ge", "2d", "1/3", "2/3", 0.75]], "relaxed_in": "r²SCAN", "starting_structure": "a calculated one from the Materials Project"}, "ground_state": {"method": "r²SCAN", "program": "our DFT code", "energy_above_hull_meV_per_atom": 12, "magnetic_order_without_4f_moments": "none"}, "notes_on_the_results": {"notes": ["In 10²¹ V/m², Vzz comes out as −2.66 (asymmetry 0.00) at Tm. That isn't given as a value, since the 4f electrons are frozen as a round shell, which leaves out their own gradient.", "By Löwdin's projections, Cu's d orbitals hold 9.70 electrons, and dxy + dx²−y² − (dxz + dyz)/2 − dz² is −0.06, with z along the axis of Vzz. These counts move charge from anions to cations, so they compare only between sites with like neighbours, and to about 0.03 electron. A positive imbalance makes Vzz more positive, but uneven p orbitals, which aren't counted, often outweigh it.", "At Ge, a coarser mesh of k-points may change the gradient by up to a quarter, or by 0.04 × 10²¹ V/m² where it is small.", "The remaining notes are on the crystal's structure and ground state.", "The crystal lies 12 meV per atom above another structure of this formula, one built by analogy with a form of ErCuGe, in space group P6_3mc."]}, "run_times": {"this_property": ["Our DFT code, r²SCAN single point with electric field gradients, 2 runs (6 atoms): 18 s (2,025 k-points) and 37 s (4,400 k-points) on 4 vCPUs (AMD EPYC).", "Our DFT code, r²SCAN single point (6 atoms, 1,008 k-points): 12 s on 4 vCPUs (AMD EPYC).", "Together these used 4.5 vCPU-minutes."]}}